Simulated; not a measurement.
{"material": "amorphous Si₅₅H₄₅ at 1.650 g/cm³", "nominal_atomic_percent": {"H": 45.0, "Si": 55.0}, "how_its_cells_were_made": "Learned potentials (NEPs) cooled 6 melts of about 147 atoms (starting temperature 2300 to 2500 K) at 5 to 330 K/ps, at the stated density. Of several coolings of each, the amorphous one of lowest energy was annealed by the learned potential PET-MAD. The amorphous ones were 6 from NEP89. VASP, in r²SCAN+rVV10 without spin, then relaxed each glass's atoms at 0 K. Springs hindered gas molecules from forming while it was hot. The density is an input. So fast a quench leaves far more dangling bonds than a real film has, and the composition may really crystallise or unmix.", "cell": "Number 3 of 6. One cell's values scatter about the glass's.", "atoms_in_the_cell": {"H": 66, "Si": 81}, "structure": {"method": "A learned potential's quench, last relaxed in r²SCAN+rVV10 by our DFT code.", "cubic_cell_side_angstrom": 13.307, "positions_angstrom": {"H": [[1.6, 8.71, 12.35], [6.77, 6.68, 8.45], [8.53, 2.44, 12.03], [4.83, 2.73, 8.76], [11.26, 1.67, 10.99], [9.55, 9.6, 8.22], [10.31, 5.04, 10.52], [10.05, 4.76, 7.71], [5.69, 7.74, 11.19], [8.18, 6.27, 2.44], [6.9, 5.73, 4.24], [4.88, 9.93, 11.76], [5.88, 2.16, 12.23], [12.57, 10.35, 4.3], [5.83, 8.54, 1.61], [9.93, 2.24, 5.88], [1.77, 3.06, 7.04], [11.52, 11.6, 7.05], [11.89, 9.83, 11.8], [1.36, 12.23, 0.91], [9.24, 2.82, 8.88], [9.7, 12.45, 5.91], [6.49, 10.74, 10.51], [7.65, 11.1, 3.4], [8.25, 10.04, 6.45], [4.21, 11.13, 8.84], [9.73, 9.9, 1.12], [8.75, 10.13, 12.35], [7.64, 13.08, 6.32], [9.85, 7.86, 9.87], [10.74, 7.81, 0.19], [8.36, 5.0, 9.41], [12.07, 2.48, 7.07], [4.78, 6.1, 10.01], [10.61, 12.07, 1.17], [7.03, 5.97, 11.13], [5.08, 5.29, 2.1], [0.76, 7.79, 5.73], [4.71, 8.69, 8.77], [11.64, 8.35, 8.29], [6.37, 10.08, 7.91], [8.92, 6.4, 12.79], [12.55, 7.24, 10.4], [2.41, 3.24, 9.86], [5.15, 4.99, 12.29], [1.71, 11.57, 5.43], [7.66, 1.03, 8.64], [6.38, 12.43, 7.87], [0.37, 10.29, 7.27], [0.93, 4.79, 8.77], [0.73, 7.34, 8.76], [12.64, 5.68, 6.37], [12.77, 12.12, 2.13], [8.58, 8.56, 4.31], [12.7, 3.06, 9.7], [11.52, 3.87, 5.21], [10.34, 0.01, 8.25], [10.52, 0.84, 1.93], [6.26, 2.75, 7.09], [4.75, 11.71, 1.76], [10.22, 8.41, 6.12], [8.57, 6.69, 6.91], [4.92, 4.87, 8.0], [10.81, 0.5, 12.93], [6.07, 3.9, 10.32], [3.27, 4.58, 6.35]], "Si": [[11.28, 10.55, 10.64], [9.75, 12.83, 0.01], [10.54, 8.94, 9.1], [8.64, 2.52, 5.17], [10.03, 8.5, 4.65], [3.86, 6.08, 1.75], [12.23, 5.16, 5.03], [5.2, 1.88, 2.52], [2.86, 2.55, 12.89], [7.91, 3.52, 12.87], [2.43, 7.95, 11.37], [4.91, 11.46, 4.7], [0.65, 1.81, 12.36], [8.84, 4.14, 8.3], [3.49, 3.12, 3.6], [12.77, 6.44, 11.63], [13.23, 1.89, 1.35], [1.16, 0.02, 10.86], [12.24, 2.79, 11.1], [3.02, 1.22, 4.92], [3.05, 11.29, 6.06], [2.81, 9.56, 1.56], [4.0, 12.84, 12.79], [11.9, 0.8, 4.35], [12.23, 7.71, 0.17], [12.68, 1.23, 6.55], [11.17, 4.77, 11.71], [10.98, 10.52, 1.63], [7.82, 0.16, 1.19], [0.9, 8.81, 2.69], [7.38, 0.57, 5.09], [2.62, 11.55, 11.38], [7.15, 7.13, 7.08], [3.45, 0.97, 1.25], [7.18, 12.03, 10.8], [6.24, 12.68, 12.86], [6.21, 5.56, 5.56], [1.81, 8.25, 4.76], [1.71, 8.38, 9.19], [3.66, 7.99, 7.97], [5.2, 0.49, 4.48], [2.37, 13.22, 3.06], [4.03, 5.78, 8.76], [11.12, 10.45, 3.96], [6.91, 9.42, 6.68], [6.4, 4.7, 11.53], [12.86, 12.02, 9.73], [1.69, 5.76, 11.7], [2.47, 0.58, 8.89], [0.1, 0.02, 2.74], [0.61, 5.12, 3.39], [4.62, 1.38, 9.36], [2.14, 4.7, 9.64], [4.62, 1.57, 11.66], [1.54, 3.46, 2.15], [0.98, 10.5, 8.62], [9.53, 5.15, 0.04], [9.08, 3.26, 3.0], [7.34, 2.43, 1.59], [3.7, 11.32, 2.78], [3.96, 4.93, 5.08], [10.21, 12.48, 4.51], [4.57, 8.16, 0.92], [4.64, 8.47, 11.93], [9.28, 11.32, 11.61], [12.94, 6.9, 2.24], [2.6, 6.28, 3.79], [5.76, 9.26, 4.67], [1.61, 10.99, 0.09], [11.06, 6.66, 3.65], [1.7, 1.58, 6.87], [13.02, 9.82, 0.82], [7.27, 3.74, 6.6], [9.45, 5.49, 2.38], [6.56, 0.09, 8.97], [2.51, 4.72, 0.36], [3.69, 9.04, 5.86], [2.95, 11.7, 8.3], [8.14, 12.51, 3.35], [11.7, 12.84, 7.86], [11.11, 2.09, 2.53]]}}, "density": {"method": "It's an input.", "g_per_cm3": 1.65}, "pressure": {"method": "The static pressure at that density, in r²SCAN+rVV10 by our DFT code.", "known_error": "It was within 1.5 GPa of VASP's in 19 films. It depends on the quench, and isn't a prediction of a deposited film's stress.", "gpa": 0.9}, "thermal_conductivity": {"method": "Calculated by the harmonic theory of Allen and Feldman, in r²SCAN+rVV10 without spin, by our plane-wave PAW DFT code. That relaxed the cell's atoms again at its volume, to 0.003 eV/Å, and found its force constants by perturbation theory, at 500 eV and the k-point (¼, ¼, ¼). They were interpolated to 4×4×4 wavevectors. The long-ranged forces of the Born charges are left out in this cell, where the filled and empty levels at that k-point, which may be a defect's, lie within 0.5 eV, and the levels there are smeared by 0.05 eV. A mode's diffusivity sums its couplings to the others by the heat flux, and we gave that sum's delta function a Gaussian's standard deviation of 1.1 meV, which is four spacings of the lower half of the modes. The modes have Bose–Einstein statistics, and the structure is frozen at every temperature. Anharmonicity, the long free paths of sound waves, any electrons' heat and a film's interfaces are left out.", "known_error": "It failed its check, and can read far too low. For 17 films of silicon nitride, silicon and carbon at room temperature, it gave a median 0.7 of the measured value, and 0.4 to 1.0 for eight in ten. It told them apart no better than one constant does. Hydrogenated silicon came out at a third of the measured value, and a bulk diamond-like carbon at under a tenth. Three carbon films read 0.8 to 1.5 at room temperature, and 0.4 to 0.9 at 100 K.", "at_300_k_w_per_m_k": 0.369, "along_x_y_and_z_at_300_k_w_per_m_k": [0.376, 0.355, 0.377], "by_temperature_w_per_m_k": {"100 K": 0.237, "150 K": 0.293, "200 K": 0.329, "250 K": 0.353, "300 K": 0.369, "400 K": 0.389, "500 K": 0.4, "600 K": 0.406}}, "run_times": ["r²SCAN+rVV10 relaxation, perturbation theory and Allen–Feldman sums in our DFT code (147 atoms): 2,259 s on 16 vCPUs (AMD EPYC)."]}